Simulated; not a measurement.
{"film": "ZrAl3", "face": "D0₂₃-ZrAl₃(110)", "precursor": "Zr(N(CH3)2)3Cp", "co_reactants": ["Al(CH3)2Cl", "H2"], "abbreviations": {"CpH": "cyclopentadiene, C5H6", "Cp": "cyclopentadienyl, C5H5"}, "about": "A calculated cycle of thermal atomic layer deposition (ALD), in growth on one face of the film itself, so it says nothing of nucleation on another material. Its values are calculated, and use a measurement only where they say so. The precursor and the process may never have been tried, and volatility wasn't calculated. * marks an adsorbed species, (g) a gas and (s) a solid. Formulas show which atoms are joined, and no multiple bonds.", "caveat": "In rev-vdW-DF2's tests of this slab with Cl, CO and an adatom, a finer k-mesh than the energies' moved an energy of adsorption by up to 0.03 eV (1.9%), a wider cell (where the site was the same) by 0.01 eV (0.7%), and more held layers by 0.05 eV (3.6%), where the percentages are of those energies' mean size. The film is taken to be this form of the crystal, though it may grow in another, or be amorphous.", "series": ["Thermal ALD on D0₂₃-ZrAl₃(110) with Al(CH3)2Cl and then H2, in which the metal's precursor changes", "Thermal ALD on D0₂₃-ZrAl₃(110) from Zr(N(CH3)2)3Cp, in which the co-reactant changes", "Thermal ALD from Zr(N(CH3)2)3Cp and Al(CH3)2Cl and then H2, in which the film or its face changes"], "conditions": "Zr(N(CH3)2)3Cp at 10 Pa for 2 s, then Al(CH3)2Cl at 100 Pa for 10 s, then H2 at 100 Pa for 10 s, each followed by 5 s in vacuum. Single Al(CH3)2Cl units are in equilibrium with larger molecules, which are taken to land as such units with no barrier.", "method": {"slab": "The slab was cut from the crystal at rev-vdW-DF2's lattice (a = 4.007, c = 17.296 Å), and is 8.6 Å thick, with its lowest 57% of atoms held and Al outermost. In rev-vdW-DF2 it had the lowest surface energy of 26 endings of 5 low-index faces that aren't polar, each in its smallest cell, at chemical potentials midway between those of the film's equilibria with its two neighbouring solids.", "dft": "Plane-wave PAW DFT in our DFT code. Each adsorbed fragment and each step was calculated alone on a slab about 11 to 14 Å wide. Learned potentials proposed poses and paths, and rev-vdW-DF2 gave the structures and the adsorbates' harmonic vibrations. r²SCAN+rVV10, optB88-vdW and RPBE are single points on those. optB88-vdW is close kin to rev-vdW-DF2, so their agreement shows little. RPBE has no dispersion, and can leave a molecule unbound on those structures, which acts as a false barrier to its landing, so its kinetics means little for bulky precursors.", "network": "The steps were listed by rule: the loss of each ligand, the scissions of small fragments, chosen transfers of H and of ligands, and the ways to volatile products. A step outside that list may be faster. A metal complex or silane that any of our cycles doses is taken only in the pose in which it lands, even where a step makes it on the face. Some have a form that is lower by 0.2 to about 2 eV, so such a step can be far too slow. A larger ligand breaks down only by the one or two routes that a rough search with the learned potential PET-MAD found easiest, and takes H in one order. That choice matters: for one Ru precursor, adding other cycles' carbon fragments cut the growth 7 to 600 times, and the precursor's own deposition thousands of times. The co-reactant by itself runs on all this cycle's steps, which depend on the precursor's ligands, so its own deposit, and whether growth counts as self-limited, can differ greatly between cycles on one face.", "rates": "Harmonic transition-state theory, on the adsorbates' own modes less a saddle's lowest, with those under 50 cm⁻¹ raised to that, and ideal gases with their full entropy. There's no tunnelling, and equivalent paths count once. Diffusion and a molecule's landing in its adsorbed state are assumed to have no barrier. An atom joins or leaves a solid, with no barrier, as a bare adatom. On a flat face a lone one usually lies well above the solid, so the last ligand may leave more easily at a real step or island. A metal atom can also do so with one of the face's O, as at a kink, and in a further run with one halogen. Either can give etching, which may or may not be real. Where DFT's layers of a compound film's own elements, or of Al or Zn, gather into islands, atoms also pass straight between those and the solids, which can speed etching as well as growth, though a step's values are a lone adatom's. Other atoms first have to leave theirs.", "simulation": "Our own mean-field rate equations, with 15 sites a nm² and nothing fitted to measurements, ran from the clean face for up to 100 cycles. Residues can go on building up for thousands, so even a growth that isn't marked as still changing may later fall, or stop. By-products never return, one with a metal, Si or B but no C or H leaves no faster than its vapour pressure in that functional allows (where it isn't also a reactant, and the calculated solids and 100 Pa of O2 can make it up; RPBE's is often many powers of ten above the others', and can give false etching), and the face keeps its structure. In a cycle, residues stay on top and block the face, and a solid that their chemical potentials favour is only noted. The precursor was also run by itself, on the steps that all its cycles on this face share, and once more with its metal's carbides, nitrides, oxides and phosphides free to grow and one atomic layer of the film within reach. Any carbon of its own can also become graphite, with no barrier, in a third such run, and in no other. In those three its own O, and its N except on a nitride, are crowded as its other fragments are. No other solid has a surface of its own, so the model can miss the growth of an oxide that ends a real window. The cycles ended sooner only where they repeated exactly, or were very slow to integrate. Any others are marked as still changing if their deposit varied by over 5% plus 0.005 atoms a nm² in the last 30, unless they swing. A swing's mean can depend on the time steps. The metal and each calculated compound of the film's two elements can grow, with no barrier to nucleation or to mixing, though a bare metal atom reaches a compound only through its pure solid, and one atomic layer of the earlier film can react in each cycle, or in the whole of a reactant's run by itself. Many windows rest on that depth. Bare foreign adatoms that are under 1e-20 a site name no solid, unless the face also holds islands of them, or bare carbon chains.", "crowding": "A fragment's binding weakens as in DFT's layers of it, or of one with the same two or more atoms other than H, and steeply beyond the densest, which a small cell can make too sharp for a large ligand. Any other, and NH3, is raised by the layer's spreading pressure times its van der Waals footprint, and if it's volatile by at most its binding. Any attraction in DFT's layers is left out, unless single atoms gather into islands. A gas with a calculated vapour pressure counts as volatile above 1e-4 Pa, a sharp switch that can itself start or stop the growth. Only this cycle's own layers lend their curves, so another cycle on this face may crowd the same fragment differently. A molecule that may lie on top of the layer takes almost no room, so one that evaporates slowly can pile up past a layer. A metal complex's saddle is raised as its reactants are, and any other by the mean of its two sides. There are no hydrogen bonds between unlike species, so NH3 and H2O are hindered too much. In 5678 of our rev-vdW-DF2 calculations of a fragment or a saddle in a layer of another, made after this rule was chosen, the mean rise was 0.52 eV, and 0.80 eV by this rule, whose mean error was 0.50 eV (77% of the rises' mean size). 40% of those layers were of O, CO, Cl or F, and 75% on pure metals. A full layer can jam, since a step's products need their whole size in it, which can give a false lack of growth. Growth can be very sensitive to those sizes: making one residue 7% smaller cut one cycle's a hundredfold, and giving fragments that differ only in H their own sizes, in place of one, moved some onsets by over 200 K, in several functionals alike. The model also assumes that H crowds only H, that bare metal atoms crowd only each other, that a co-reactant's own O, N, halogen, Si, B, Al or Zn species crowd only each other (but for O beside a halide or oxide precursor), and that all the rest crowd each other. In DFT's layers those groups do crowd each other. The assumption stands in for a real layer's defects and for reactions on top of it, so the groups' amounts can add up to more than a real face holds. One further run has a single group. Where a layer was calculated in two cells, and its lone fragment binds more strongly in the wider one than in the narrower, that gain is left out, as is any smaller repulsion."}, "checks_against_measurements": ["This model missed our pass mark against published processes (70% of each outcome right, and temperatures within 50 K, better than guessing their median and 75% in order). So did an earlier version, whose cases guided its changes. It ran at its own doses, on flat faces, and is fitted to no case, but wasn't built blind to any. Growth counted, self-limited or not, at any temperature that the paper tried, unless one foreign solid stayed favoured. The figures are rev-vdW-DF2's. Its new cases are too few for a pass. Of 6 processes that grew the metal, it grew it in 3, but all of those are just old cases with one more dose. In 6 that grew an oxide or a nitride, it grew no metal, but nothing else either. For 7 precursors, its temperatures of decomposition were a mean 219 K from the published ones (42% of the absolute temperature; +162 K with its sign), or 120 K (23%; +40 K) if their carbon can become graphite, against 85 K for guessing their median. Many of the published ones are only upper bounds, and one is disputed. On the old cases, which are no test of the changes, it grew the metal in 19 of the 24 that did (RPBE in 4, and rev-vdW-DF2 in 2 if every adsorbate crowds every other), and wrongly in 3 of the 11 that didn't. It was off by 78 K (16%; +58 K) in 18 lowest reported temperatures of growth, against 47 K for guessing, and by 267 K (50%; +255 K) in 8 of decomposition, or 126 K (24%; +37 K) with graphite, against 86 K. Temperatures outside 50 to 650 °C count as those ends, and without graphite 9 of the 15 precursors didn't decompose below 650 °C. Most of the processes that grew the metal burn the ligands of Ru, Rh or Ir, and none confirms the model's growth from a chloride, or of a silicide or an aluminide.", "The model also missed our pass mark on published processes for Co, Cu, Ni, Pt, W and four nitrides, with no silicide or aluminide among them. They were listed beforehand, but the model was then changed after runs on closely related cycles, and a few weren't calculated. In rev-vdW-DF2 it grew the metal in 13 of 15 that did (7 if every adsorbate crowds every other, and 4 in RPBE), though two of those were only a Cu precursor's own decomposition. The count stayed at 13 until more of nitrogen's steps were added, which made it 14, but that came after these results had been seen, so the gain is no test. It grew the metal in just 2 of 12 more that had been set aside as poorer tests. It grew a conducting nitride in 2 of 10 that did, and only from 450 °C. Of 28 that gave an oxide, another nitride or nothing, it wrongly grew the conductor in 11 (4 with that crowding), and nothing in 14. With O₂ or O₃ as the only co-reactant, all 12 processes of Co, Cu, Ni and W really gave oxides, but it gave the metal in 7. It was off by a mean 122 K (23% of the absolute temperature; +89 K with its sign) in 11 lowest reported temperatures of growth, most of all on the nitrides, against 79 K for guessing their median. In 11 temperatures of decomposition, many only bounds and none on Cu or Ni, it was off by 264 K (51%; +264 K), or 135 K (26%; +84 K) with graphite, against 66 K. Those figures count as 650 °C the 2 that didn't grow below that, and the 7 that didn't decompose (1 with graphite).", "Against the tabulated enthalpies of 26 whole reactions of 12 precursors (halides, carbonyls and RuO₄), for each molecule of precursor, the mean absolute error was 1.57 eV (47% of the mean size) in rev-vdW-DF2, 1.59 (47%) in r²SCAN+rVV10, 1.94 (57%) in optB88-vdW and 1.76 (52%) in RPBE. Every one was too far uphill in every method, so the methods' spread doesn't show this error. VASP repeated three of them in all but RPBE, and was a further 0.05 to 0.36 eV uphill (2% to 13% of the error). In rev-vdW-DF2, 93 differences between them of over 0.3 eV (5.1 on average) were 15% off, and 95% had the right sign. So rev-vdW-DF2 missed our pass mark (0.5 eV and 15%). For 3 that burn two precursors' ligands, the mean absolute error was 5.53 eV (8.9% of the mean size) in rev-vdW-DF2, 4.46 (7.1%) in r²SCAN+rVV10, 5.67 (9.1%) in optB88-vdW and 4.88 (7.8%) in RPBE. So rev-vdW-DF2 missed our pass mark (the same).", "Against 15 barriers of small molecules on Ru, Rh, Ir and NiAl, derived from measurements (three are those of functionals that match molecular beams, one of them RPBE), the mean absolute error was 0.41 eV (46% of the mean size) in rev-vdW-DF2, 0.50 (55%) in r²SCAN+rVV10, 0.35 (39%) in optB88-vdW and 0.16 (18%) in RPBE. On average rev-vdW-DF2 put the 7 from the gas 0.56 eV (77%) too low, the 5 splittings on the surface 0.29 eV (31%) too low and the 3 recombinations 0.28 eV (22%) too high. In rev-vdW-DF2, 29 differences between them of over 0.2 eV (0.87 on average) were 58% off, and 86% had the right sign. So rev-vdW-DF2 missed our pass mark (0.2 eV and 25%, with differences under 50% off and 85% right in sign). RPBE met it. Trends between faces are barely tested. No measured case had a halogen, a precursor or a large ligand, or was on Mo or a silicide.", "Against 9 binding energies of H, O and small molecules on Ru, Rh and Ir, derived from measurements, the mean absolute error was 0.33 eV (29% of the mean size) in rev-vdW-DF2, 0.49 (43%) in r²SCAN+rVV10, 0.33 (29%) in optB88-vdW and 0.29 (25%) in RPBE. In rev-vdW-DF2, all of them were too strong. RPBE's error is mostly that of NH₃ and two alkanes, which it binds too weakly or not at all. In rev-vdW-DF2, 7 differences between them of over 0.2 eV (0.61 on average) were 25% off, and 100% had the right sign. So rev-vdW-DF2 missed our pass mark (0.2 eV and 25%, with differences under 50% off and 85% right in sign). Trends between faces are barely tested. No measured case had a halogen, a precursor or a large ligand, or was on Mo or a compound."], "this_network": {"fragments": 109, "steps": {"with a saddle": 163, "with no saddle on their lowest proposed path": 4, "with an estimated top": 3, "dropped, since a fragment of theirs falls apart by itself": 1}, "layers": 19}, "how_steps_are_given": "Each functional's list is the reaction energy and the barrier (electronic, in eV), and log10 of the rate constant per second at 200, 300 and 400 °C. All are for the bare face, and count from reactants that lie apart, so crowding changes them. A rate is the constant times each reactant's coverage, and a landing's is for one site at its dose's pressure. The bonds and the prefactor are rev-vdW-DF2's, and the prefactor goes with the electronic barrier at 300 °C. The lists of fastest steps rank only scissions, chosen transfers and desorption, and not additions or most other reverse steps, which may be faster.", "cycle": {"simulation": "rev-vdW-DF2's at 400 °C", "outcome": "etching, with solid ZrC favoured", "route": "A closed route for one unit of film, which doesn't run at any useful rate. It's pieced together from the commonest steps in any of that simulation's cycles, with a preference for taking up a co-reactant and for ordinary by-products. On balance this route takes up no H2. It builds more of a large ligand than it takes up, by running that ligand's breakdown backwards. That is unlikely to be real, as the listed steps can make few other large molecules.", "net": {"reaction": "Zr(N(CH3)2)3Cp(g) + 39/8 [Al(CH3)2Cl]2(g) → ZrAl3(s) + 7/2 Al(CH3)2Cp(g) + 13/4 AlCl3(g) + 3 CH3NCH2(g) + 14 H2(g)", "electronic energy, and free energy at 200, 300 and 400 °C with each gas at 1 bar, in eV": {"rev-vdW-DF2": [17.93, 4.97, 2.84, 0.7], "r²SCAN+rVV10": [20.17, 7.21, 5.08, 2.94], "optB88-vdW": [18.82, 5.86, 3.73, 1.59], "RPBE": [16.69, 3.73, 1.6, -0.54]}, "agreement": "The functionals agree on the sign at 300 °C, where they differ by up to 3.48 eV, or 105% of its mean size."}, "doses": [{"dose": "Zr(N(CH3)2)3Cp", "sum": "Zr(N(CH3)2)3Cp(g) → Zr(Cp)* + 3 CH3NCH2(g) + 3/2 H2(g)", "steps": [{"step": "Zr(N(CH3)2)3Cp(g) → Zr(N(CH3)2)3(Cp)*", "rev-vdW-DF2": [-1.64, 0.0, 3.7, 3.6, 3.6], "r²SCAN+rVV10": [-1.84, 0.0, 3.7, 3.6, 3.6], "optB88-vdW": [-1.74, 0.0, 3.7, 3.6, 3.6], "RPBE": [0.44, 0.44, -10.4, -9.4, -8.6]}, {"step": "Zr(N(CH3)2)3(Cp)* → Zr(N(CH3)2)2(Cp)* + N(CH3)2*", "rev-vdW-DF2": [-2.13, 0.16, 9.8, 10.1, 10.3], "r²SCAN+rVV10": [-2.2, 0.2, 9.3, 9.8, 10.0], "optB88-vdW": [-2.02, 0.19, 9.5, 9.9, 10.1], "RPBE": [-1.95, 0.51, 6.1, 7.1, 7.8], "bonds_at_the_saddle": "Zr–N 2.94 Å", "log10_prefactor": 11.5}, {"step": "Zr(N(CH3)2)2(Cp)* → Zr(N(CH3)2)(Cp)* + N(CH3)2*", "rev-vdW-DF2": [-0.78, 0.81, 5.6, 7.0, 8.1], "r²SCAN+rVV10": [-0.81, 0.94, 4.2, 5.9, 7.1], "optB88-vdW": [-0.74, 0.8, 5.7, 7.2, 8.2], "RPBE": [-1.02, 0.66, 7.1, 8.3, 9.1], "bonds_at_the_saddle": "Zr–N 3.86 Å", "log10_prefactor": 14.2}, {"step": "Zr(N(CH3)2)(Cp)* → Zr(Cp)* + N(CH3)2*", "rev-vdW-DF2": [-0.37, 1.02, 2.5, 4.4, 5.7], "r²SCAN+rVV10": [-0.36, 1.15, 1.1, 3.2, 4.7], "optB88-vdW": [-0.36, 0.99, 2.9, 4.6, 5.9], "RPBE": [-0.59, 0.81, 4.7, 6.2, 7.2], "bonds_at_the_saddle": "Zr–N 3.70 Å", "log10_prefactor": 13.3}, {"step": "N(CH3)2* → CH3NCH2* + H*", "times": "3", "rev-vdW-DF2": [0.98, 1.55, -1.7, 1.0, 2.8], "r²SCAN+rVV10": [1.07, 1.67, -3.0, -0.1, 1.9], "optB88-vdW": [0.95, 1.49, -1.1, 1.4, 3.3], "RPBE": [1.18, 1.46, -0.7, 1.8, 3.5], "bonds_at_the_saddle": "C–H 2.05 Å", "log10_prefactor": 14.6}, {"step": "CH3NCH2* → CH3NCH2(g)", "times": "3", "rev-vdW-DF2": [1.59, 1.59, 1.7, 4.6, 6.5], "r²SCAN+rVV10": [1.68, 1.68, 0.8, 3.8, 5.9], "optB88-vdW": [1.64, 1.64, 1.2, 4.1, 6.2], "RPBE": [0.67, 0.67, 11.6, 12.7, 13.1], "log10_prefactor": 18.6}, {"step": "2 H* → H2*", "times": "3/2", "note": "Its top is the highest of several saddles.", "rev-vdW-DF2": [0.5, 1.0, 2.9, 4.7, 6.0], "r²SCAN+rVV10": [0.6, 1.1, 1.8, 3.8, 5.2], "optB88-vdW": [0.48, 1.07, 2.1, 4.1, 5.5], "RPBE": [0.38, 1.03, 2.6, 4.5, 5.8], "bonds_at_the_saddle": "H–H 1.08 Å", "log10_prefactor": 13.5}, {"step": "H2* → H2(g)", "times": "3/2", "rev-vdW-DF2": [0.06, 0.06, 11.4, 11.4, 11.3], "r²SCAN+rVV10": [0.05, 0.05, 11.5, 11.4, 11.4], "optB88-vdW": [0.07, 0.07, 11.3, 11.3, 11.2], "RPBE": [-0.01, 0.0, 12.1, 11.9, 11.8], "log10_prefactor": 11.9}]}, {"dose": "Al(CH3)2Cl", "sum": "Zr(Cp)* + 39/8 [Al(CH3)2Cl]2(g) → ZrAl3(s) + 7/2 Al(CH3)2Cp(g) + 13/4 AlCl3(g) + 25/2 H2(g)", "steps": [{"step": "Zr(Cp)* → Zr(cyclo[CCHCHCHCH])* + H*", "rev-vdW-DF2": [0.56, 1.76, -4.6, -1.7, 0.4], "r²SCAN+rVV10": [0.59, 1.84, -5.6, -2.5, -0.3], "optB88-vdW": [0.58, 1.83, -5.4, -2.3, -0.1], "RPBE": [0.76, 1.98, -7.0, -3.6, -1.2], "bonds_at_the_saddle": "C–H 1.61 Å", "log10_prefactor": 13.8}, {"step": "Zr(cyclo[CCHCHCHCH])* → Zr* + cyclo[CCHCHCHCH]*", "rev-vdW-DF2": [1.69, 2.29, -10.9, -6.7, -3.7], "r²SCAN+rVV10": [1.77, 2.48, -12.9, -8.3, -5.1], "optB88-vdW": [1.63, 2.25, -10.5, -6.3, -3.4], "RPBE": [1.57, 2.3, -10.9, -6.7, -3.8], "bonds_at_the_saddle": "Zr–C 3.70 Å", "log10_prefactor": 13.5}, {"step": "[Al(CH3)2Cl]2(g) → 2 Al(CH3)2Cl*", "times": "39/8", "rev-vdW-DF2": [-1.64, 0.0, 4.4, 2.6, 1.0], "r²SCAN+rVV10": [-1.8, 0.0, 4.7, 3.8, 2.2], "optB88-vdW": [-1.51, 0.0, 4.5, 3.0, 1.4], "RPBE": [-0.26, 0.0, -1.4, -3.3, -4.6]}, {"step": "Al(CH3)2Cl* → Al(CH3)Cl* + CH3*", "times": "39/4", "note": "Its lowest proposed path had no saddle. Any further barrier is the height of a pose on that path over the lowest one.", "rev-vdW-DF2": [-0.04, 0.0, 13.0, 13.1, 13.1], "r²SCAN+rVV10": [0.04, 0.04, 13.0, 13.1, 13.0], "optB88-vdW": [-0.05, 0.0, 13.0, 13.1, 13.1], "RPBE": [-0.2, 0.0, 13.0, 13.1, 13.1], "log10_prefactor": 13.1}, {"step": "Al(CH3)Cl* → Al(CH3)* + Cl*", "times": "7/2", "rev-vdW-DF2": [-0.05, 0.12, 11.5, 11.7, 11.9], "r²SCAN+rVV10": [-0.11, 0.16, 11.1, 11.4, 11.6], "optB88-vdW": [-0.01, 0.13, 11.5, 11.7, 11.9], "RPBE": [-0.1, 0.11, 11.7, 11.9, 12.0], "bonds_at_the_saddle": "Al–Cl 3.12 Å", "log10_prefactor": 12.8}, {"step": "Al(CH3)Cl* → AlCl* + CH3*", "times": "3", "rev-vdW-DF2": [0.43, 0.43, 8.0, 8.7, 9.2], "r²SCAN+rVV10": [0.41, 0.41, 8.1, 8.8, 9.3], "optB88-vdW": [0.43, 0.43, 7.9, 8.6, 9.1], "RPBE": [0.32, 0.41, 7.9, 8.7, 9.2], "bonds_at_the_saddle": "Al–C 2.50 Å", "log10_prefactor": 12.5}, {"step": "AlCl* → Al* + Cl*", "times": "3", "rev-vdW-DF2": [-0.34, 0.27, 9.5, 10.0, 10.3], "r²SCAN+rVV10": [-0.29, 0.42, 7.9, 8.7, 9.2], "optB88-vdW": [-0.33, 0.27, 9.5, 10.0, 10.3], "RPBE": [-0.24, 0.37, 8.5, 9.1, 9.6], "bonds_at_the_saddle": "Al–Cl 2.81 Å", "log10_prefactor": 12.4}, {"step": "Al(CH3)Cl* + Cl* → Al(CH3)Cl2*", "times": "13/4", "rev-vdW-DF2": [0.0, 0.13, 11.2, 11.4, 11.6], "r²SCAN+rVV10": [-0.01, 0.15, 10.9, 11.2, 11.4], "optB88-vdW": [-0.04, 0.1, 11.5, 11.7, 11.8], "RPBE": [0.07, 0.18, 10.6, 10.9, 11.2], "bonds_at_the_saddle": "Al–Cl 3.16 Å", "log10_prefactor": 12.5}, {"step": "Al(CH3)Cl2* → AlCl2* + CH3*", "times": "13/4", "rev-vdW-DF2": [0.34, 0.34, 8.9, 9.5, 9.9], "r²SCAN+rVV10": [0.4, 0.4, 9.1, 9.6, 10.0], "optB88-vdW": [0.34, 0.34, 8.7, 9.3, 9.7], "RPBE": [0.23, 0.34, 8.6, 9.3, 9.7], "bonds_at_the_saddle": "Al–C 2.47 Å", "log10_prefactor": 12.4}, {"step": "AlCl2* + Cl* → AlCl3*", "times": "13/4", "rev-vdW-DF2": [0.02, 0.16, 10.7, 11.0, 11.2], "r²SCAN+rVV10": [-0.03, 0.16, 10.6, 10.9, 11.1], "optB88-vdW": [-0.02, 0.15, 10.8, 11.1, 11.3], "RPBE": [0.08, 0.23, 9.9, 10.3, 10.6], "bonds_at_the_saddle": "Al–Cl 2.97 Å", "log10_prefactor": 12.4}, {"step": "AlCl3* → AlCl3(g)", "times": "13/4", "rev-vdW-DF2": [2.21, 2.21, -6.4, -2.5, 0.3], "r²SCAN+rVV10": [2.31, 2.31, -7.4, -3.3, -0.4], "optB88-vdW": [2.2, 2.2, -6.2, -2.3, 0.4], "RPBE": [1.38, 1.38, 2.5, 4.9, 6.5], "log10_prefactor": 17.0}, {"step": "CH3* → CH2* + H*", "times": "25/2", "rev-vdW-DF2": [-0.19, 1.27, -0.1, 2.0, 3.5], "r²SCAN+rVV10": [-0.21, 1.28, -0.2, 1.9, 3.4], "optB88-vdW": [-0.19, 1.35, -0.9, 1.3, 2.9], "RPBE": [-0.04, 1.44, -1.8, 0.6, 2.3], "bonds_at_the_saddle": "C–H 1.62 Å", "log10_prefactor": 13.2}, {"step": "CH2* → CH* + H*", "times": "25/2", "rev-vdW-DF2": [0.4, 1.18, 2.0, 3.9, 5.3], "r²SCAN+rVV10": [0.32, 1.28, 0.9, 3.1, 4.6], "optB88-vdW": [0.4, 1.22, 1.6, 3.6, 5.0], "RPBE": [0.58, 1.36, 0.1, 2.4, 4.0], "bonds_at_the_saddle": "C–H 1.75 Å", "log10_prefactor": 14.3}, {"step": "2 CH* → C2H2*", "times": "5", "rev-vdW-DF2": [-0.13, 0.97, 2.0, 3.8, 5.0], "r²SCAN+rVV10": [-0.02, 1.27, -1.2, 1.1, 2.8], "optB88-vdW": [-0.02, 1.03, 1.3, 3.3, 4.6], "RPBE": [-0.18, 0.96, 2.1, 3.9, 5.1], "bonds_at_the_saddle": "C–C 2.19 Å", "log10_prefactor": 12.3}, {"step": "C2H2* → CHC* + H*", "times": "5", "rev-vdW-DF2": [0.8, 1.63, -2.1, 0.7, 2.7], "r²SCAN+rVV10": [0.99, 1.89, -4.8, -1.6, 0.7], "optB88-vdW": [0.78, 1.61, -1.8, 0.9, 2.8], "RPBE": [0.84, 1.67, -2.4, 0.4, 2.4], "bonds_at_the_saddle": "C–H 1.92 Å", "log10_prefactor": 15.1}, {"step": "CHC* + CH* → CHCHC*", "times": "5/2", "rev-vdW-DF2": [-0.54, 0.82, 3.9, 5.4, 6.5], "r²SCAN+rVV10": [-0.48, 0.86, 3.4, 5.1, 6.2], "optB88-vdW": [-0.48, 0.84, 3.6, 5.2, 6.3], "RPBE": [-0.64, 0.81, 3.9, 5.5, 6.5], "bonds_at_the_saddle": "C–C 2.09 Å", "log10_prefactor": 12.6}, {"step": "CHCHC* + CHC* → CCHCHCHC*", "times": "5/2", "rev-vdW-DF2": [-0.3, 0.87, 3.7, 5.3, 6.4], "r²SCAN+rVV10": [-0.37, 0.97, 2.6, 4.4, 5.7], "optB88-vdW": [-0.36, 0.88, 3.5, 5.2, 6.3], "RPBE": [-0.44, 0.95, 2.8, 4.6, 5.8], "bonds_at_the_saddle": "C–C 2.12 Å", "log10_prefactor": 12.9}, {"step": "CCHCHCHC* → cyclo[CCCHCHCH]*", "times": "5/2", "rev-vdW-DF2": [-0.64, 0.34, 9.3, 10.0, 10.4], "r²SCAN+rVV10": [-0.59, 0.44, 8.2, 9.1, 9.6], "optB88-vdW": [-0.51, 0.4, 8.7, 9.4, 10.0], "RPBE": [-0.65, 0.3, 9.8, 10.3, 10.7], "bonds_at_the_saddle": "C–C 2.25 Å", "log10_prefactor": 13.0}, {"step": "cyclo[CCCHCHCH]* + H* → cyclo[CCHCHCHCH]*", "times": "5/2", "rev-vdW-DF2": [0.02, 1.0, 2.6, 4.5, 5.8], "r²SCAN+rVV10": [0.03, 0.97, 2.9, 4.7, 6.0], "optB88-vdW": [-0.04, 1.03, 2.3, 4.2, 5.6], "RPBE": [-0.32, 0.94, 3.1, 4.9, 6.2], "bonds_at_the_saddle": "C–H 1.59 Å", "log10_prefactor": 13.2}, {"step": "cyclo[CCHCHCHCH]* + H* → (Cp)*", "times": "7/2", "rev-vdW-DF2": [-0.28, 0.95, 3.2, 4.9, 6.1], "r²SCAN+rVV10": [-0.3, 0.99, 2.8, 4.5, 5.8], "optB88-vdW": [-0.25, 1.07, 1.9, 3.8, 5.2], "RPBE": [-0.3, 1.12, 1.4, 3.4, 4.9], "bonds_at_the_saddle": "C–H 1.67 Å", "log10_prefactor": 13.2}, {"step": "Al(CH3)* + (Cp)* → Al(CH3)(Cp)*", "times": "7/2", "note": "Its lowest proposed path had no saddle. Any further barrier is the height of a pose on that path over the lowest one.", "rev-vdW-DF2": [0.25, 0.25, 9.6, 10.1, 10.5], "r²SCAN+rVV10": [0.31, 0.31, 8.9, 9.5, 10.0], "optB88-vdW": [0.24, 0.24, 9.7, 10.2, 10.6], "RPBE": [0.41, 0.41, 7.9, 8.7, 9.3], "log10_prefactor": 12.3}, {"step": "Al(CH3)(Cp)* + CH3* → Al(CH3)2(Cp)*", "times": "7/2", "rev-vdW-DF2": [0.05, 0.05, 10.5, 10.6, 10.7], "r²SCAN+rVV10": [-0.04, 0.0, 11.4, 11.3, 11.3], "optB88-vdW": [0.08, 0.08, 10.2, 10.4, 10.5], "RPBE": [0.28, 0.28, 8.2, 8.7, 9.0], "bonds_at_the_saddle": "Al–C 2.35 Å", "log10_prefactor": 11.1}, {"step": "Al(CH3)2(Cp)* → Al(CH3)2Cp(g)", "times": "7/2", "rev-vdW-DF2": [1.44, 1.44, 4.2, 6.7, 8.5], "r²SCAN+rVV10": [1.59, 1.59, 2.7, 5.5, 7.4], "optB88-vdW": [1.38, 1.38, 4.9, 7.3, 9.0], "RPBE": [0.12, 0.12, 13.0, 13.1, 13.1], "log10_prefactor": 19.4}, {"step": "2 H* → H2*", "times": "25/2", "values": "as above"}, {"step": "H2* → H2(g)", "times": "25/2", "values": "as above"}, {"step": "Zr* → Zr(s)", "reaction_energy_eV": {"rev-vdW-DF2": -0.55, "r²SCAN+rVV10": -0.43, "optB88-vdW": -0.56, "RPBE": -0.34}}, {"step": "1/2 Zr(s) + Al* → 1/2 ZrAl2(s)", "times": "2", "reaction_energy_eV": {"rev-vdW-DF2": -0.83, "r²SCAN+rVV10": -0.98, "optB88-vdW": -0.8, "RPBE": -0.8}}, {"step": "ZrAl2(s) + Al* → ZrAl3(s)", "reaction_energy_eV": {"rev-vdW-DF2": -0.38, "r²SCAN+rVV10": -0.33, "optB88-vdW": -0.37, "RPBE": -0.32}}]}]}, "competing_reactions": {"fastest_steps_of_each_reactant_and_ligand": {"Zr(N(CH3)2)3(Cp)*": [{"step": "Zr(N(CH3)2)3(Cp)* → Zr(N(CH3)2)2(Cp)* + N(CH3)2*", "values": "as above"}, {"step": "Zr(N(CH3)2)3(Cp)* → Zr(N(CH3)2)3Cp(g)", "rev-vdW-DF2": [1.64, 1.64, 5.0, 7.8, 9.8], "r²SCAN+rVV10": [1.84, 1.84, 2.9, 6.1, 8.3], "optB88-vdW": [1.74, 1.74, 4.0, 7.0, 9.0], "RPBE": [-0.44, 0.0, 13.0, 13.1, 13.1], "log10_prefactor": 22.2}, {"step": "Zr(N(CH3)2)3(Cp)* → Zr(CH3NCH2)(N(CH3)2)2(Cp)* + H*", "rev-vdW-DF2": [-0.61, 0.68, 5.8, 6.9, 7.6], "r²SCAN+rVV10": [-0.64, 0.76, 4.9, 6.1, 6.9], "optB88-vdW": [-0.6, 0.73, 5.3, 6.4, 7.2], "RPBE": [-0.22, 1.06, 1.8, 3.5, 4.7], "bonds_at_the_saddle": "C–H 1.54 Å", "log10_prefactor": 12.8}], "Al(CH3)2Cl*": [{"step": "Al(CH3)2Cl* → Al(CH3)Cl* + CH3*", "values": "as above"}, {"step": "Al(CH3)2Cl* → Al(CH3)2* + Cl*", "rev-vdW-DF2": [0.02, 0.11, 11.6, 11.8, 11.9], "r²SCAN+rVV10": [0.04, 0.15, 11.2, 11.5, 11.6], "optB88-vdW": [0.05, 0.12, 11.5, 11.7, 11.9], "RPBE": [-0.06, 0.08, 11.8, 12.0, 12.1], "bonds_at_the_saddle": "Al–Cl 3.08 Å", "log10_prefactor": 12.7}, {"step": "Al(CH3)2Cl* → Al(CH3)2Cl(g)", "rev-vdW-DF2": [1.46, 1.46, 3.0, 5.5, 7.3], "r²SCAN+rVV10": [1.62, 1.62, 1.3, 4.1, 6.1], "optB88-vdW": [1.42, 1.42, 3.4, 5.8, 7.6], "RPBE": [0.6, 0.6, 12.1, 13.1, 13.1], "log10_prefactor": 18.3}], "H2*": [{"step": "H2* → H2(g)", "values": "as above"}, {"step": "H2* → 2 H*", "note": "Its top is the highest of several saddles.", "rev-vdW-DF2": [-0.5, 0.49, 5.4, 6.1, 6.6], "r²SCAN+rVV10": [-0.6, 0.51, 5.2, 6.0, 6.5], "optB88-vdW": [-0.48, 0.59, 4.4, 5.3, 5.9], "RPBE": [-0.38, 0.65, 3.7, 4.7, 5.4], "bonds_at_the_saddle": "H–H 1.08 Å", "log10_prefactor": 10.4}], "N(CH3)2*": [{"step": "N(CH3)2* → CH3NCH2* + H*", "values": "as above"}, {"step": "N(CH3)2* → CH3N* + CH3*", "rev-vdW-DF2": [-0.1, 2.13, -7.3, -3.5, -0.8], "r²SCAN+rVV10": [-0.07, 2.31, -9.1, -5.0, -2.1], "optB88-vdW": [-0.21, 2.08, -6.7, -3.0, -0.4], "RPBE": [-0.07, 2.15, -7.4, -3.6, -0.9], "bonds_at_the_saddle": "N–C 2.25 Å", "log10_prefactor": 15.3}], "(Cp)*": [{"step": "(Cp)* → cyclo[CCHCHCHCH]* + H*", "rev-vdW-DF2": [0.28, 1.22, 1.5, 3.5, 4.9], "r²SCAN+rVV10": [0.3, 1.29, 0.8, 2.9, 4.4], "optB88-vdW": [0.25, 1.32, 0.5, 2.7, 4.2], "RPBE": [0.3, 1.41, -0.5, 1.8, 3.4], "bonds_at_the_saddle": "C–H 1.67 Å", "log10_prefactor": 14.2}], "CH3*": [{"step": "CH3* → CH2* + H*", "values": "as above"}, {"step": "CH3* → CH3(g)", "rev-vdW-DF2": [2.19, 2.19, -6.6, -2.8, -0.2], "r²SCAN+rVV10": [2.03, 2.03, -5.0, -1.5, 1.0], "optB88-vdW": [2.19, 2.19, -6.7, -2.8, -0.2], "RPBE": [1.84, 1.84, -3.0, 0.2, 2.4], "log10_prefactor": 16.4}]}, "the_precursor_alone": {"about": "One dose and purge of the precursor on the clean face at 400 °C, in rev-vdW-DF2's simulation.", "gases_given_off_less_taken_up_per_nm2": {"H2(g)": 6.7, "Zr(N(CH3)2)3Cp(g)": -0.93, "CH3NCH2(g)": 0.49, "C2H2(g)": 0.021, "HCN(g)": 0.014}, "left_on_each_nm2": {"N*": 2.3, "C*": 0.79, "Zr(cyclo[CCHCHCHCH])*": 0.6, "C2*": 0.42, "Zr(Cp)*": 0.33, "CCHCHCC*": 0.29}, "one_of_its_routes": "Zr(N(CH3)2)3Cp(g) → Zr(Cp)* + 3 CH3NCH2(g) + 3/2 H2(g)", "steps": [{"step": "Zr(N(CH3)2)3Cp(g) → Zr(N(CH3)2)3(Cp)*", "values": "as above"}, {"step": "Zr(N(CH3)2)3(Cp)* → Zr(N(CH3)2)2(Cp)* + N(CH3)2*", "values": "as above"}, {"step": "Zr(N(CH3)2)2(Cp)* → Zr(N(CH3)2)(Cp)* + N(CH3)2*", "values": "as above"}, {"step": "Zr(N(CH3)2)(Cp)* → Zr(Cp)* + N(CH3)2*", "values": "as above"}, {"step": "N(CH3)2* → CH3NCH2* + H*", "times": "3", "values": "as above"}, {"step": "CH3NCH2* → CH3NCH2(g)", "times": "3", "values": "as above"}, {"step": "2 H* → H2*", "times": "3/2", "values": "as above"}, {"step": "H2* → H2(g)", "times": "3/2", "values": "as above"}]}, "by_thermodynamics": {"about": "Each reactant's most favourable overall reaction by itself or with the film, whatever its rate, among the calculated solids and this network's gases, by rev-vdW-DF2's free energy at 300 °C.", "Zr(N(CH3)2)3Cp": {"reaction": "49/13 ZrAl3(s) + Zr(N(CH3)2)3Cp(g) → 27/13 Al4C3(s) + 3 AlN(s) + 62/13 ZrC(s) + 23/2 H2(g)", "electronic energy, and free energy at 200, 300 and 400 °C with each gas at 1 bar, in eV": {"rev-vdW-DF2": [-9.28, -16.95, -17.99, -19.06], "r²SCAN+rVV10": [-9.88, -17.55, -18.59, -19.66], "optB88-vdW": [-11.22, -18.89, -19.93, -21.0], "RPBE": [-4.07, -11.74, -12.77, -13.85]}, "agreement": "The functionals agree on the sign at 300 °C, where they differ by up to 7.16 eV, or 41% of its mean size."}, "Al(CH3)2Cl": {"reaction": "6/13 ZrAl3(s) + Al(CH3)2Cl(g) → 0.5128 Al4C3(s) + 1/3 AlCl3(s) + 6/13 ZrC(s) + 3 H2(g)", "electronic energy, and free energy at 200, 300 and 400 °C with each gas at 1 bar, in eV": {"rev-vdW-DF2": [-0.19, -1.27, -1.38, -1.51], "r²SCAN+rVV10": [-0.2, -1.28, -1.39, -1.52], "optB88-vdW": [-0.44, -1.51, -1.63, -1.75], "RPBE": [1.14, 0.07, -0.05, -0.17]}, "agreement": "The functionals agree on the sign at 300 °C, where they differ by up to 1.58 eV, or 142% of its mean size."}, "H2": "none"}, "decomposition_in_the_gas": {"method": "Single points in Gaussian bases in our DFT code, on PBE0-D3(BJ) structures, for the single steps that a search with the learned potential OrbMol-v2 found likeliest. Saddles have transition-state theory's rates, and bonds that break without one a ceiling, from rejoining at every collision. The rates are for 10 Pa of the vapour in 100 Pa of N2, and are forward ones alone, so less is lost where the products rejoin. Surfaces, chains and routes of several steps aren't counted, and can be far faster. Against 5 measured rates of silanes' and aluminium alkyls' eliminations at high pressure, the rates were off by a mean factor of 18.1 in ωB97M-V, 19.8 in PBE0-D3(BJ) and 86.0 in r²SCAN-D4. As free-energy barriers, in ωB97M-V, 8 differences between them of over 0.2 eV (0.68 on average) were 29% off, and 100% had the right sign. So ωB97M-V missed our pass mark (tenfold, with differences under 50% off and 85% right in sign). No transition metal's rate was checked, nor the slowing at low pressure. These rates aren't in the simulation.", "Zr(N(CH3)2)3Cp": {"fastest_at_400_°C": "Zr(N(CH3)2)3Cp → Zr(CH3NCH2)(N(CH3)2)Cp + HN(CH3)2", "log10 of the calculated channels' forward rate per second at 200, 300 and 400 °C": {"ωB97M-V": [-3.5, 0.3, 2.1], "PBE0-D3(BJ)": [-3.2, 0.6, 3.2], "r²SCAN-D4": [-3.8, 0.2, 3.0], "ωB97M(2)": [-3.7, 0.2, 2.3]}}, "Al(CH3)2Cl": {"fastest_at_400_°C": "Al(CH3)2Cl → Al(CH3)Cl + CH3", "doubts": ["Some of these results are doubtful; see the notes after them."], "log10 of a ceiling on the calculated channels' forward rate per second at 200, 300 and 400 °C": {"ωB97M-V": [-21.8, -14.8, -9.9], "PBE0-D3(BJ)": [-19.4, -12.7, -8.2], "r²SCAN-D4": [-18.0, -11.5, -7.2], "ωB97M(2)": [-21.3, -14.4, -9.6], "CCSD(T)": [-20.6, -13.8, -9.1]}, "notes_on_the_results": {"doubts": ["The splitting of Al2(CH3)4Cl2 isn't counted as decomposition. In ωB97M-V, 0.942% of the formula units in 10 Pa are single Al(CH3)2Cl at 100 °C, and 100% at 400 °C. The total lacks their reactions with each other, and the oligomers' own channels."]}}, "H2": {"fastest_at_400_°C": "H2 → 2 H", "log10 of a ceiling on the calculated channels' forward rate per second at 200, 300 and 400 °C": {"ωB97M-V": [-39.8, -31.6, -25.8], "PBE0-D3(BJ)": [-38.0, -30.1, -24.5], "r²SCAN-D4": [-39.4, -31.3, -25.6], "ωB97M(2)": [-39.8, -31.6, -25.8], "CCSD(T)": [-40.2, -31.9, -26.1]}}}}, "simulated_growth": {"about": "Simulated every 25 °C. Growth is the metal's atoms a nm² in the last cycle, and counts from 0.15. It's unlimited, as in chemical vapour deposition, if it's over 30 or if a dose of the precursor by itself still deposits over a quarter as much after 200 to 1,900 s of it, on the shared steps, which lack any traps or routes that this cycle's add. That deposit may then still be changing, by tenfold or more. What one reactant deposits otherwise is named at about that share, and etching is a net loss of the metal. Such rates assume an endless supply of gas. Self-limited growth needn't be saturated, since the cycle may clear the residues that stop a reactant by itself. A window is where growth is self-limited, the metal's share of the deposit is within 9 at.% of the film's, the precursor doesn't go on depositing with its residues, and no foreign solid is named. One is named only if it's favoured at the end of every dose (in unlimited growth, of the precursor's), among the elements and the incomplete set of compounds, nearly all binary, that were calculated. The face also has to hold over one atom a nm² of each of its foreign elements, even if only in whole ligands, so a solid may be favoured within a window too. Of several, the one that gains most for each of its atoms is named, though another may be more stable. All four functionals put every checked deposition from a halide, a carbonyl or RuO4 too far uphill, by about half of its enthalpy's mean size, so a lack of growth, or etching, may be false even where they agree.", "doubt": "The precursor's carbon has no sink in the model's main runs, so any that stays shuts the face, and limits the growth by assumption. A lack of deposition by the precursor alone, or a window's upper end, is therefore no sign that it's stable. In the other limit, if its carbon can also become graphite with no barrier, which may be too easy, the precursor alone first goes on depositing at 500 °C in rev-vdW-DF2. Only bare C atoms and chains become graphite, so any other fragments can jam the face, and delay that by over 100 K. Up to 400 °C the film is etched as ZrCl4 in only some functionals (375 to 400 °C in rev-vdW-DF2; 325 to 400 °C in optB88-vdW; 275 to 300 °C in RPBE), so that may be their error.", "rev-vdW-DF2": {"outcomes": {"50 to 150 °C": "no growth of ZrAl3, with solid ZrC favoured", "175 to 200 °C": "no growth of ZrAl3, with solid C favoured", "225 °C": "no growth of ZrAl3, with solid ZrC favoured", "250 °C": "no growth of ZrAl3, with solid ZrN favoured", "275 to 325 °C": "no growth of ZrAl3, with solid ZrC favoured", "350 to 425 °C": "etching, with solid ZrC favoured", "450 to 525 °C": "etching, with solid ZrC favoured; a dose converts or removes nearly all of the main solid within reach, so the amounts may depend on that assumed depth", "550 to 650 °C": "etching; a dose converts or removes nearly all of the main solid within reach, so the amounts may depend on that assumed depth"}, "°C": [100, 150, 200, 250, 300, 350, 400], "Zr in a cycle": [0, 0, 0, -0.016, -0.073, -0.19, -0.4], "Al in a cycle": [0, 0, 0, -0.051, -0.22, -0.58, -1.2], "Zr from the precursor alone, with no sink for its carbon": [0, 0, 0, 0, 0, 0, 0], "Zr from the precursor alone, if its residues can form solids, and its carbon graphite, with no barrier": [0, 0, 0, 0, 0, 0, 0], "C left in broken ligands by its first dose": [0, 0, 0, 2.6, 4.4, 6.4, 7.5], "at_325_°C_where_the_cycles_give_no_growth": {"left_on_each_nm2": {"Zr(Cp)*": 2.2, "Cl*": 2.1, "Zr(cyclo[CCHCHCHCH])*": 0.46}}}, "r²SCAN+rVV10": {"outcomes": {"50 to 75 °C": "no growth of ZrAl3, with solid AlN favoured", "100 to 175 °C": "no growth of ZrAl3, with solid ZrC favoured", "200 to 250 °C": "no growth of ZrAl3, with solid C favoured", "275 °C": "no growth of ZrAl3, with solid C favoured; the co-reactant by itself, from the clean face, goes on depositing its own metal", "300 °C": "no growth of ZrAl3, with solid AlN favoured; the co-reactant by itself, from the clean face, goes on depositing its own metal", "325 to 475 °C": "the cycles deposit an excess of the co-reactant's metal, with solid C favoured; the co-reactant by itself, from the clean face, goes on depositing its own metal", "500 °C": "the cycles deposit an excess of the co-reactant's metal, with solid Al4C3 favoured; the co-reactant by itself, from the clean face, goes on depositing its own metal", "525 °C": "the cycles deposit an excess of the co-reactant's metal, off the film's composition, with solid Al4C3 favoured; the co-reactant by itself, from the clean face, goes on depositing its own metal", "550 to 600 °C": "the cycles deposit an excess of the co-reactant's metal, off the film's composition, with solid C favoured; the co-reactant by itself, from the clean face, goes on depositing its own metal", "625 to 650 °C": "the cycles deposit an excess of the co-reactant's metal, off the film's composition; the co-reactant by itself, from the clean face, goes on depositing its own metal"}, "°C": [100, 150, 200, 250, 300, 350, 400], "Zr in a cycle": [0, 0, 0, 0, 0, 0, 0], "Al in a cycle": [0, 0, 0, 0, 0.019, 4.9, 44], "Zr from the precursor alone, with no sink for its carbon": [0, 0, 0, 0, 0, 0, 0], "Zr from the precursor alone, if its residues can form solids, and its carbon graphite, with no barrier": [0, 0, 0, 0, 0, 0, 0], "atoms from Al(CH3)2Cl alone, in one dose after a long exposure of the clean face": [0, 0, 0, 0, 1.3, 25, 320], "C left in broken ligands by its first dose": [0, 0, 0, 0, 2.3, 3.3, 5.9], "at_300_°C_where_the_cycles_give_no_growth": {"left_on_each_nm2": {"Al*": 6.0, "Zr(Cp)*": 2.1, "Cl*": 1.4, "N*": 1.1}, "most_limiting_step": "The face is still slowly filling with C, of which the doses remove less than they bring."}}, "optB88-vdW": {"outcomes": {"50 to 275 °C": "no growth of ZrAl3, with solid ZrC favoured", "300 to 375 °C": "etching, with solid ZrC favoured", "400 to 550 °C": "etching, with solid ZrC favoured; a dose converts or removes nearly all of the main solid within reach, so the amounts may depend on that assumed depth", "575 to 650 °C": "etching; a dose converts or removes nearly all of the main solid within reach, so the amounts may depend on that assumed depth"}, "°C": [100, 150, 200, 250, 300, 350, 400], "Zr in a cycle": [0, 0, -0.0064, -0.067, -0.21, -0.82, -3.7], "Al in a cycle": [0, -0.015, -0.019, -0.2, -0.62, -2.5, -11], "Zr from the precursor alone, with no sink for its carbon": [0, 0, 0, 0, 0, 0, 0], "Zr from the precursor alone, if its residues can form solids, and its carbon graphite, with no barrier": [0, 0, 0, 0, 0, 0, 0], "where_the_film_loses_almost_only_Al,_which_can't_last": "125 to 175 °C", "C left in broken ligands by its first dose": [0, 0, 0.2, 1.9, 3.3, 4.9, 6.6], "at_275_°C_where_the_cycles_give_no_growth": {"left_on_each_nm2": {"Cl*": 2.5, "Zr(Cp)*": 2.0, "N*": 1.1, "cyclo[CCCHCHCH]*": 0.24}}}, "RPBE": {"outcomes": {"50 to 150 °C": "no growth of ZrAl3", "175 to 250 °C": "no growth of ZrAl3, with solid ZrC favoured", "275 to 300 °C": "etching", "325 °C": "no growth of ZrAl3", "350 to 425 °C": "no growth of ZrAl3; the co-reactant by itself, from the clean face, goes on depositing its own metal", "450 to 500 °C": "the cycles deposit an excess of the co-reactant's metal; the co-reactant by itself, from the clean face, goes on depositing its own metal", "525 to 650 °C": "no growth of ZrAl3"}, "°C": [100, 150, 200, 250, 300, 350, 400], "Zr in a cycle": [0, 0, -0.054, -0.14, -0.32, 0, 0], "Al in a cycle": [0, -0.025, -0.16, -0.41, -0.96, -0.0071, 0], "Zr from the precursor alone, with no sink for its carbon": [0, 0, 0, 0, 0, 0, 0], "Zr from the precursor alone, if its residues can form solids, and its carbon graphite, with no barrier": [0, 0, 0, 0, 0, 0, 0], "atoms from Al(CH3)2Cl alone, in one dose after a long exposure of the clean face": [0, 0, -0.029, 0, 0, 35, 220], "still_changing_in_the_last_cycle": "175 °C", "where_the_film_loses_almost_only_Al,_which_can't_last": "125 to 150 °C", "C left in broken ligands by its first dose": [0, 0, 0, 0, 0, 0, 0], "at_400_°C_where_the_cycles_give_no_growth": {"left_on_each_nm2": {"Al*": 2.4}}}, "rev-vdW-DF2, if every adsorbate crowds every other": {"50 °C": "no growth of ZrAl3", "75 to 250 °C": "no growth of ZrAl3, with solid ZrC favoured", "275 to 425 °C": "no growth of ZrAl3, with solid C favoured", "450 °C": "no growth of ZrAl3, with solid ZrC favoured", "475 to 500 °C": "self-limited growth, with solid ZrC favoured", "525 °C": "self-limited growth, with solid ZrC favoured; the precursor by itself deposits more if its residues can form ZrC", "550 °C": "etching, with solid ZrC favoured; a dose converts or removes nearly all of the main solid within reach, so the amounts may depend on that assumed depth; the precursor by itself deposits more if its residues can form ZrC", "575 to 650 °C": "etching; a dose converts or removes nearly all of the main solid within reach, so the amounts may depend on that assumed depth"}, "rev-vdW-DF2, if a metal atom can join or leave the film with one halogen, as at a kink": {"50 to 125 °C": "no growth of ZrAl3, with solid ZrC favoured", "150 to 225 °C": "no growth of ZrAl3, with solid C favoured", "250 °C": "no growth of ZrAl3, with solid AlN favoured", "275 °C": "etching, with solid AlN favoured", "300 to 325 °C": "etching, with solid C favoured", "350 °C": "etching, with solid ZrC favoured", "375 °C": "etching, with solid ZrC favoured; a dose converts or removes nearly all of the main solid within reach, so the amounts may depend on that assumed depth", "400 to 425 °C": "etching, with solid C favoured; a dose converts or removes nearly all of the main solid within reach, so the amounts may depend on that assumed depth", "450 °C": "etching, with solid ZrC favoured; a dose converts or removes nearly all of the main solid within reach, so the amounts may depend on that assumed depth", "475 to 525 °C": "etching, with solid C favoured; a dose converts or removes nearly all of the main solid within reach, so the amounts may depend on that assumed depth", "550 to 650 °C": "etching; a dose converts or removes nearly all of the main solid within reach, so the amounts may depend on that assumed depth"}}, "one_simulated_cycle": {"about": "Cycle 100 of rev-vdW-DF2's simulation at 400 °C, on each nm². Only the largest amounts are given.", "doses": [{"dose": "Zr(N(CH3)2)3Cp", "gases_given_off_less_taken_up": {"H2(g)": 0.16, "AlCl(g)": 0.072, "CH3NCH2(g)": 0.021, "Zr(N(CH3)2)3Cp(g)": -0.0073}, "left_after_its_purge": {"Zr(cyclo[CCHCHCHCH])*": 1.9, "Cl*": 0.91, "Zr(Cp)*": 0.69, "Al*": 0.07}, "change_in_solids": {"ZrAl2(s)": 0.076, "ZrAl3(s)": -0.075}}, {"dose": "Al(CH3)2Cl", "gases_given_off_less_taken_up": {"Al(CH3)2Cl(g)": -530000, "Al(CH3)3(g)": 260000, "Al(CH3)Cl2(g)": 260000, "[Al(CH3)2Cl]2(g)": -150, "AlCl3(g)": 83, "CH3(g)": 42, "AlH(CH3)2(g)": 26}, "left_after_its_purge": {"Zr(cyclo[CCHCHCHCH])*": 1.9, "Cl*": 1.3, "Zr(Cp)*": 0.69, "CCHCHCC*": 0.53, "cyclo[CCCHCHCH]*": 0.32, "C*": 0.28}, "change_in_solids": {"ZrAl2(s)": -0.72, "ZrAl3(s)": 0.37, "Zr2Al3(s)": -0.023}}, {"dose": "H2", "gases_given_off_less_taken_up": {"H2(g)": -1.6, "C2H2(g)": 1.2, "AlCp(g)": 0.51, "AlCl(g)": 0.26, "HCl(g)": 0.013, "ZrCl4(g)": 0.0066}, "left_after_its_purge": {"Zr(cyclo[CCHCHCHCH])*": 1.6, "Cl*": 0.99, "Zr(Cp)*": 0.96, "Al*": 0.07}, "change_in_solids": {"ZrAl3(s)": -0.7, "ZrAl2(s)": 0.65, "Zr2Al3(s)": 0.022}}]}, "simulated_window_up_to_400_°C": {"rev-vdW-DF2": "none", "r²SCAN+rVV10": "none", "optB88-vdW": "none", "RPBE": "none", "agreement": "No functional has one.", "rev-vdW-DF2, if every adsorbate crowds every other": "none", "rev-vdW-DF2, if a metal atom can join or leave the film with one halogen, as at a kink": "none"}}